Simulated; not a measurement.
{"series": "decomposition of an adsorbed fragment, as the site changes (reaction: SiH₂Cl* → SiHCl* + H*; crystal: Ge; face: (001)-2×1; cover of the other sites: none; other atom's group: Cl)", "what_changes": "the site", "about": "These values are gathered from the members' own records, and the series may have further members that aren't given here. A pair of members is compared in the methods that have both. The methods disagree on it if two put it in opposite orders, each by more than any stated margin, and it's otherwise too close to tell if one is within that margin. Signs are counted likewise. A percentage is null where the mean size is within the margin. Agreement between methods doesn't show that they're right.", "quantities": [{"quantity": "the barrier from the lowest earlier minimum on the surface to the saddle, in eV", "methods_and_checks": ["Plane-wave PAW DFT on slabs in the DFT code, with no zero-point terms. A learned potential proposed the structures, r²SCAN+rVV10 converged them, and any other method is a single point on those. This sort of step missed our check against measurements. Against a barrier that we estimated from the measured lifetime of SiH₃ on Si(001) and an assumed prefactor, with zero-point terms added and the lowest of our mechanisms, r²SCAN+rVV10 was 0.34 eV too low (36% of its size). On the same structures the error was 0.34 eV (37%) in HSE06-D3(BJ), 0.53 eV (56%) in rev-vdW-DF2, 0.40 eV (43%) in RPBE. RPBE has no dispersion term, so can put a state that dispersion binds, as it does a large adsorbed molecule, far too high. The methods' agreement is therefore also counted without it."], "members": [{"member": "at neighbouring atoms of two dimers in one row (Ge–SiH₂Cl and Ge–Cl)", "note": "Its own record lists a doubt.", "r²SCAN+rVV10": 0.72, "HSE06-D3(BJ)": 0.77, "rev-vdW-DF2": 0.76, "RPBE": 0.78}, {"member": "at the two atoms of one dimer (Ge–SiH₂Cl and Ge–Cl)", "note": "Its own record lists a doubt.", "r²SCAN+rVV10": 1.32, "HSE06-D3(BJ)": 1.44, "rev-vdW-DF2": 1.16, "RPBE": 1.28}], "agreement": {"margin": 0.03, "all methods but RPBE": {"on_each_member's_sign": {"agree": 2, "disagree": 0}, "on_each_pair's_order": {"agree": 1, "disagree": 0}}, "all methods": {"on_each_member's_sign": {"agree": 2, "disagree": 0}, "on_each_pair's_order": {"agree": 1, "disagree": 0}}, "HSE06-D3(BJ) against r²SCAN+rVV10": {"on_each_member's_sign": {"agree": 2, "disagree": 0}, "on_each_pair's_order": {"agree": 1, "disagree": 0}, "mean_difference": 0.085, "mean_absolute_difference_as_percent_of_the_mean_size": 8.3, "mean_absolute_difference_in_changes_between_members_as_percent_of_their_mean_size": 11.7}, "rev-vdW-DF2 against r²SCAN+rVV10": {"on_each_member's_sign": {"agree": 2, "disagree": 0}, "on_each_pair's_order": {"agree": 1, "disagree": 0}, "mean_difference": -0.06, "mean_absolute_difference_as_percent_of_the_mean_size": 9.8, "mean_absolute_difference_in_changes_between_members_as_percent_of_their_mean_size": 33.3}, "RPBE against r²SCAN+rVV10": {"on_each_member's_sign": {"agree": 2, "disagree": 0}, "on_each_pair's_order": {"agree": 1, "disagree": 0}, "mean_difference": 0.01, "mean_absolute_difference_as_percent_of_the_mean_size": 4.9, "mean_absolute_difference_in_changes_between_members_as_percent_of_their_mean_size": 16.7}}}, {"quantity": "the largest rise on the whole way from the reactants to the products, any desorption included, in eV", "methods_and_checks": ["Plane-wave PAW DFT on slabs in the DFT code, with no zero-point terms. A learned potential proposed the structures, r²SCAN+rVV10 converged them, and any other method is a single point on those. This sort of step missed our check against measurements. Against a barrier that we estimated from the measured lifetime of SiH₃ on Si(001) and an assumed prefactor, with zero-point terms added and the lowest of our mechanisms, r²SCAN+rVV10 was 0.34 eV too low (36% of its size). On the same structures the error was 0.34 eV (37%) in HSE06-D3(BJ), 0.53 eV (56%) in rev-vdW-DF2, 0.40 eV (43%) in RPBE. RPBE has no dispersion term, so can put a state that dispersion binds, as it does a large adsorbed molecule, far too high. The methods' agreement is therefore also counted without it."], "members": [{"member": "at neighbouring atoms of two dimers in one row (Ge–SiH₂Cl and Ge–Cl)", "note": "Its own record lists a doubt.", "r²SCAN+rVV10": 0.72, "HSE06-D3(BJ)": 0.77, "rev-vdW-DF2": 0.76, "RPBE": 0.78}, {"member": "at the two atoms of one dimer (Ge–SiH₂Cl and Ge–Cl)", "note": "Its own record lists a doubt.", "r²SCAN+rVV10": 1.32, "HSE06-D3(BJ)": 1.44, "rev-vdW-DF2": 1.16, "RPBE": 1.28}], "agreement": {"margin": 0.03, "all methods but RPBE": {"on_each_member's_sign": {"agree": 2, "disagree": 0}, "on_each_pair's_order": {"agree": 1, "disagree": 0}}, "all methods": {"on_each_member's_sign": {"agree": 2, "disagree": 0}, "on_each_pair's_order": {"agree": 1, "disagree": 0}}, "HSE06-D3(BJ) against r²SCAN+rVV10": {"on_each_member's_sign": {"agree": 2, "disagree": 0}, "on_each_pair's_order": {"agree": 1, "disagree": 0}, "mean_difference": 0.085, "mean_absolute_difference_as_percent_of_the_mean_size": 8.3, "mean_absolute_difference_in_changes_between_members_as_percent_of_their_mean_size": 11.7}, "rev-vdW-DF2 against r²SCAN+rVV10": {"on_each_member's_sign": {"agree": 2, "disagree": 0}, "on_each_pair's_order": {"agree": 1, "disagree": 0}, "mean_difference": -0.06, "mean_absolute_difference_as_percent_of_the_mean_size": 9.8, "mean_absolute_difference_in_changes_between_members_as_percent_of_their_mean_size": 33.3}, "RPBE against r²SCAN+rVV10": {"on_each_member's_sign": {"agree": 2, "disagree": 0}, "on_each_pair's_order": {"agree": 1, "disagree": 0}, "mean_difference": 0.01, "mean_absolute_difference_as_percent_of_the_mean_size": 4.9, "mean_absolute_difference_in_changes_between_members_as_percent_of_their_mean_size": 16.7}}}, {"quantity": "the reaction energy, in eV", "methods_and_checks": ["Plane-wave PAW DFT on slabs in the DFT code, with no zero-point terms. A learned potential proposed the structures, r²SCAN+rVV10 converged them, and any other method is a single point on those. This sort of step missed our check against measurements. Against a barrier that we estimated from the measured lifetime of SiH₃ on Si(001) and an assumed prefactor, with zero-point terms added and the lowest of our mechanisms, r²SCAN+rVV10 was 0.34 eV too low (36% of its size). On the same structures the error was 0.34 eV (37%) in HSE06-D3(BJ), 0.53 eV (56%) in rev-vdW-DF2, 0.40 eV (43%) in RPBE. RPBE has no dispersion term, so can put a state that dispersion binds, as it does a large adsorbed molecule, far too high. The methods' agreement is therefore also counted without it."], "members": [{"member": "at neighbouring atoms of two dimers in one row (Ge–SiH₂Cl and Ge–Cl)", "note": "Its own record lists a doubt.", "r²SCAN+rVV10": -0.14, "HSE06-D3(BJ)": -0.06, "rev-vdW-DF2": 0.04, "RPBE": -0.05}, {"member": "at the two atoms of one dimer (Ge–SiH₂Cl and Ge–Cl)", "note": "Its own record lists a doubt.", "r²SCAN+rVV10": -0.22, "HSE06-D3(BJ)": -0.14, "rev-vdW-DF2": -0.03, "RPBE": -0.07}], "agreement": {"margin": 0.03, "all methods but RPBE": {"on_each_member's_sign": {"agree": 0, "disagree": 1, "too_close_to_tell": 1}, "on_each_pair's_order": {"agree": 1, "disagree": 0}}, "all methods": {"on_each_member's_sign": {"agree": 0, "disagree": 1, "too_close_to_tell": 1}, "on_each_pair's_order": {"agree": 0, "disagree": 0, "too_close_to_tell": 1}}, "HSE06-D3(BJ) against r²SCAN+rVV10": {"on_each_member's_sign": {"agree": 2, "disagree": 0}, "on_each_pair's_order": {"agree": 1, "disagree": 0}, "mean_difference": 0.08, "mean_absolute_difference_as_percent_of_the_mean_size": 44.4, "mean_absolute_difference_in_changes_between_members_as_percent_of_their_mean_size": 0.0}, "rev-vdW-DF2 against r²SCAN+rVV10": {"on_each_member's_sign": {"agree": 0, "disagree": 1, "too_close_to_tell": 1}, "on_each_pair's_order": {"agree": 1, "disagree": 0}, "mean_difference": 0.185, "mean_absolute_difference_as_percent_of_the_mean_size": 102.8, "mean_absolute_difference_in_changes_between_members_as_percent_of_their_mean_size": 12.5}, "RPBE against r²SCAN+rVV10": {"on_each_member's_sign": {"agree": 2, "disagree": 0}, "on_each_pair's_order": {"agree": 0, "disagree": 0, "too_close_to_tell": 1}, "mean_difference": 0.12, "mean_absolute_difference_as_percent_of_the_mean_size": 66.7, "mean_absolute_difference_in_changes_between_members_as_percent_of_their_mean_size": 75.0}}}]}